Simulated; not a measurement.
{"material": "BaSnO₃/La₀.₅Bi₀.₅ScO₃ on BaSnO₃(001)", "family": "junctions of perovskite oxides", "design": {"substrate": "BaSnO3", "face": "001", "first": "BaSnO3", "second": "La0.5Bi0.5ScO3"}, "junction": "BaSnO₃/La₀.₅Bi₀.₅ScO₃ on BaSnO₃(001)", "structure": "perovskite", "substrate": "BaSnO₃", "face": "(001)", "method": {"program": "dft", "version": "0.2.0 for most permittivities and relaxations of superlattices", "settings": "PAW at 520 eV. Each layer is relaxed in r²SCAN as a strained bulk crystal. Its band edges are those of a dielectric-dependent hybrid, which is PBE0 with its share of exact exchange set once to the inverse of the layer's electronic permittivity in r²SCAN. r²SCAN adds the shifts from a finer k-mesh and from spin–orbit coupling. The potentials at the atoms of an r²SCAN superlattice line up the two layers, whose middles are held while the interfaces relax, and the barriers are the mean of its two interfaces'."}, "check_against_measurements": {"summary": "The barrier for holes was compared with five measured junctions (Schafranek et al., 2011; Treske et al., 2015; Baniecki et al., 2017; Kim et al., 2019; Hoffmann et al., 2026), which are too few for a verdict. Two of the five are photoemission values that their authors think 0.3 and 0.4 eV too small, and two more junctions were left out since laboratories disagree. Its mean error was 0.58 eV in a value, more than the measured values' mean size of 0.34 eV, and 0.43 eV in a change between two junctions, which beats predicting no change (0.73 eV) only through one of the five. Two barriers calculated as 1.1 eV were measured as 0.16 and 0.30 eV, and one calculated as −0.54 eV as 0.15 eV. HSE06, which hadn't been chosen beforehand, did better on the same five, with 0.37 eV in a value and 0.16 eV in a change. The barrier for electrons did worse than predicting no change, with a mean error of 1.2 eV on six junctions, whose values were derived from valence offsets and gaps, or from tunnelling fits that their authors call underestimates (Kim et al., 2017 and 2019; Cho et al., 2021). Alloys and the gaps are unchecked.", "properties": {"barrier for holes": {"bar": "missed, with too few cases, an error in a change of 0.43 eV, against a bar of 0.35 and 0.73 for predicting no change, and an error in a value of 0.58 eV, against a bar of 0.17", "least_change_taken_as_resolved": "0.75 eV"}}, "failed": {"barrier for electrons": "an error in a change of 0.83 eV, against a bar of 0.13 and 0.27 for predicting no change"}}, "warnings": "An alloy is one small ordered cell, the interfaces are undoped, and the atoms don't vibrate. Whether a layer could be grown, or would relax its strain, separate or take another structure, is untested. Each bulk layer keeps a centre of inversion, so a ferroelectric is calculated unpolarised. The superlattice's free planes can polarise. In five junctions with a titanate, barring their moves in the plane changed the r²SCAN line-up by up to 0.05 eV. Relaxed in the DFT code's r²SCAN, eleven alloys' lattice constants lay from 0.1% below to 0.8% above the interpolated ones, so an alloy's strains can be out by that much. Two B cations in equal amounts are in rock-salt order, whose gap may be far from a random alloy's. The layers share an AO plane at one interface and a BO₂ plane at the other, and the barriers are the mean of the two. Those planes leave no charge even where the cations' valences differ, so any electron gas is left out.", "definitions": "The barrier for electrons is the second layer's conduction edge less the first's, and that for holes is the first's valence edge less the second's. Of the four methods, the last is the result, and the only one that the check against measurements speaks of. The substrate only sets the lattice in the plane. Strain is positive under tension, against a lattice that in an alloy is interpolated linearly between calculated ones.", "barriers_from_the_first_layer_into_the_second_eV": {"r²SCAN": {"electrons": 2.799, "holes": -0.891}, "HSE06": {"electrons": 2.957, "holes": -1.253}, "dielectric-dependent hybrid": {"electrons": 2.869, "holes": -1.428}, "that hybrid with spin–orbit coupling": {"electrons": 2.246, "holes": -1.419}}, "calculated_alignment": "staggered (type II)", "layers": [{"material": "BaSnO₃", "is_an_ordered_model_of_an_alloy": false, "strains_along_the_cell_vectors_in_the_plane_percent": [0.0, 0.0], "principal_strains_in_the_plane_percent": [0.0, 0.0], "strain_along_the_growth_percent": 0.01, "mean_bonds_A": {"Sn–O": 2.066}, "mean_B_O_B_angles_degrees": {"in the plane": 180.0, "across the plane": 180.0}, "electronic_permittivity_r2scan": 4.35, "share_of_exact_exchange": 0.23, "orbitals_of_the_edges_r2scan": {"valence": {"O 2p": 1.0}, "conduction": {"O 2s": 0.264, "Sn 5s": 0.685, "Ba 5s": 0.006, "Ba 6s": 0.045}}, "gap_eV": {"r²SCAN": 1.566, "HSE06": 2.514, "dielectric-dependent hybrid": 3.029, "that hybrid with spin–orbit coupling": 3.031}, "structure_before_relaxing_A": {"symbols": ["O", "O", "O", "O", "O", "O", "O", "O", "O", "O", "O", "O", "Sn", "Sn", "Sn", "Sn", "Ba", "Ba", "Ba", "Ba"], "cell": [[5.842, 0.0, 0.0], [0.0, 5.842, 0.0], [0.0, 0.0, 8.262]], "positions": [[1.31445, 1.60655, -0.206546], [4.23545, 1.31445, 0.206546], [1.60655, 4.52755, -0.206546], [4.52755, 4.23545, 0.206546], [0.292106, 0.0, 2.0655], [2.628894, 2.921, 2.0655], [1.31445, 1.60655, 4.337546], [4.23545, 1.31445, 3.924454], [1.60655, 4.52755, 4.337546], [4.52755, 4.23545, 3.924454], [-0.292106, 0.0, 6.1965], [3.213106, 2.921, 6.1965], [0.0, 0.0, 0.0], [2.921, 2.921, 0.0], [0.0, 0.0, 4.131], [2.921, 2.921, 4.131], [2.921, 0.0, 2.0655], [0.0, 2.921, 2.0655], [2.921, 0.0, 6.1965], [0.0, 2.921, 6.1965]]}, "structure_after_relaxing_A": {"symbols": ["O", "O", "O", "O", "O", "O", "O", "O", "O", "O", "O", "O", "Sn", "Sn", "Sn", "Sn", "Ba", "Ba", "Ba", "Ba"], "cell": [[5.842, 0.0, 0.0], [0.0, 5.842, 0.0], [0.0, 0.0, 8.262715]], "positions": [[1.460458, 1.460565, 8.26254], [4.381458, 1.460435, 0.000175], [1.460542, 4.381565, 8.26254], [4.381542, 4.381435, 0.000175], [0.000294, 3.1e-05, 2.065679], [2.920706, 2.921031, 2.065679], [1.460458, 1.460565, 4.131533], [4.381458, 1.460435, 4.131183], [1.460542, 4.381565, 4.131533], [4.381542, 4.381435, 4.131183], [5.841706, -3.1e-05, 6.197037], [2.921294, 2.920969, 6.197037], [0.0, 0.0, 0.0], [2.921, 2.921, 0.0], [0.0, 0.0, 4.131358], [2.921, 2.921, 4.131358], [2.921014, 0.000143, 2.065679], [-1.4e-05, 2.921143, 2.065679], [2.920986, -0.000143, 6.197037], [1.4e-05, 2.920857, 6.197037]]}}, {"material": "La₀.₅Bi₀.₅ScO₃", "is_an_ordered_model_of_an_alloy": true, "strains_along_the_cell_vectors_in_the_plane_percent": [2.22, 2.22], "principal_strains_in_the_plane_percent": [2.22, 2.22], "strain_along_the_growth_percent": -1.57, "mean_bonds_A": {"Sc–O": 2.136}, "mean_B_O_B_angles_degrees": {"in the plane": 146.5, "across the plane": 143.7}, "electronic_permittivity_r2scan": 5.32, "share_of_exact_exchange": 0.188, "orbitals_of_the_edges_r2scan": {"valence": {"O 2p": 0.817, "La 5d": 0.007, "La 4f": 0.009, "Bi 6s": 0.144, "Bi 6p": 0.015}, "conduction": {"O 2s": 0.051, "O 2p": 0.166, "Sc 3d": 0.214, "La 5d": 0.019, "La 4f": 0.03, "Bi 6p": 0.507}}, "gap_eV": {"r²SCAN": 3.474, "HSE06": 4.218, "dielectric-dependent hybrid": 4.471, "that hybrid with spin–orbit coupling": 3.858}, "structure_before_relaxing_A": {"symbols": ["O", "O", "O", "O", "O", "O", "O", "O", "O", "O", "O", "O", "Sc", "Sc", "Sc", "Sc", "La", "Bi", "La", "Bi"], "cell": [[5.842, 0.0, 0.0], [0.0, 5.842, 0.0], [0.0, 0.0, 7.97612]], "positions": [[1.31445, 1.60655, -0.199409], [4.23545, 1.31445, 0.199409], [1.60655, 4.52755, -0.199409], [4.52755, 4.23545, 0.199409], [0.292092, 0.0, 1.99403], [2.628908, 2.921, 1.99403], [1.31445, 1.60655, 4.187468], [4.23545, 1.31445, 3.788651], [1.60655, 4.52755, 4.187468], [4.52755, 4.23545, 3.788651], [-0.292092, 0.0, 5.98209], [3.213092, 2.921, 5.98209], [0.0, 0.0, 0.0], [2.921, 2.921, 0.0], [0.0, 0.0, 3.98806], [2.921, 2.921, 3.98806], [2.921, 0.0, 1.99403], [0.0, 2.921, 1.99403], [2.921, 0.0, 5.98209], [0.0, 2.921, 5.98209]]}, "structure_after_relaxing_A": {"symbols": ["O", "O", "O", "O", "O", "O", "O", "O", "O", "O", "O", "O", "Sc", "Sc", "Sc", "Sc", "La", "Bi", "La", "Bi"], "cell": [[5.842, 0.0, 0.0], [0.0, 5.842, 0.0], [0.0, 0.0, 7.955]], "positions": [[1.157662, 1.772072, 7.46725], [4.036855, 1.130941, 0.349092], [1.805145, 4.711059, 7.605908], [4.684338, 4.069928, 0.487751], [0.576789, 0.204099, 1.98875], [2.251685, 3.100073, 1.98875], [1.157662, 1.772072, 4.465251], [4.036855, 1.130941, 3.628408], [1.805145, 4.711059, 4.326592], [4.684338, 4.069928, 3.48975], [5.265211, -0.204099, 5.96625], [3.590315, 2.741927, 5.96625], [0.0, 0.0, 0.0], [2.921, 2.921, 0.0], [0.0, 0.0, 3.9775], [2.921, 2.921, 3.9775], [2.927516, -0.245075, 1.98875], [-0.065395, 2.747959, 1.98875], [2.914484, 0.245075, 5.96625], [0.065395, 3.094041, 5.96625]]}}], "superlattice": {"thicknesses_A": {"BaSnO₃": 22.7, "La₀.₅Bi₀.₅ScO₃": 25.9}, "atoms_held": [1, 3, 6, 8, 11, 14, 17, 20, 23, 26, 29, 31, 34, 36, 39, 42, 45, 48, 51, 53, 56, 59, 63, 66, 70, 73, 76, 79, 82, 85, 89, 92, 95, 98, 102, 105, 108, 111, 115, 118], "structure_before_relaxing_A": {"symbols": ["O", "O", "O", "O", "O", "O", "O", "O", "O", "O", "O", "O", "O", "O", "O", "O", "O", "O", "O", "O", "O", "O", "O", "O", "O", "O", "O", "O", "O", "O", "O", "O", "O", "Sn", "Sn", "Sn", "Sn", "Sn", "Sn", "Sn", "Sn", "Sn", "Sn", "Sn", "Ba", "Ba", "Ba", "Ba", "Ba", "Ba", "Ba", "Ba", "Ba", "Ba", "Ba", "O", "O", "O", "O", "O", "O", "O", "O", "O", "O", "O", "O", "O", "O", "O", "O", "O", "O", "O", "O", "O", "O", "O", "O", "O", "O", "O", "O", "O", "O", "O", "O", "O", "O", "O", "O", "O", "O", "O", "Sc", "Sc", "Sc", "Sc", "Sc", "Sc", "Sc", "Sc", "Sc", "Sc", "Sc", "Sc", "Sc", "La", "La", "La", "Bi", "Bi", "Bi", "La", "La", "La", "La", "Bi", "Bi", "Bi"], "cell": [[5.842, 0.0, 0.0], [0.0, 5.842, 0.0], [0.0, 0.0, 48.576216]], "positions": [[1.460458, 1.460565, 48.576041], [1.460458, 1.460565, 8.26254], [1.460458, 1.460565, 16.525255], [4.381458, 1.460435, 8.26289], [4.381458, 1.460435, 16.525605], [1.460542, 4.381565, 48.576041], [1.460542, 4.381565, 8.26254], [1.460542, 4.381565, 16.525255], [4.381542, 4.381435, 8.26289], [4.381542, 4.381435, 16.525605], [0.000294, 3.1e-05, 2.065679], [0.000294, 3.1e-05, 10.328394], [0.000294, 3.1e-05, 18.591109], [2.920706, 2.921031, 2.065679], [2.920706, 2.921031, 10.328394], [2.920706, 2.921031, 18.591109], [1.460458, 1.460565, 4.131533], [1.460458, 1.460565, 12.394248], [1.460458, 1.460565, 20.656963], [4.381458, 1.460435, 4.131183], [4.381458, 1.460435, 12.393898], [4.381458, 1.460435, 20.656613], [1.460542, 4.381565, 4.131533], [1.460542, 4.381565, 12.394248], [1.460542, 4.381565, 20.656963], [4.381542, 4.381435, 4.131183], [4.381542, 4.381435, 12.393898], [4.381542, 4.381435, 20.656613], [5.841706, 5.841969, 6.197037], [5.841706, 5.841969, 14.459752], [2.921294, 2.920969, 6.197037], [2.921294, 2.920969, 14.459752], [2.921294, 2.920969, 22.722467], [-0.0, 0.0, -0.0], [-0.0, 0.0, 8.262715], [-0.0, 0.0, 16.52543], [2.921, 2.921, 8.262715], [2.921, 2.921, 16.52543], [-0.0, 0.0, 4.131358], [-0.0, 0.0, 12.394073], [-0.0, 0.0, 20.656788], [2.921, 2.921, 4.131358], [2.921, 2.921, 12.394073], [2.921, 2.921, 20.656788], [2.921014, 0.000143, 2.065679], [2.921014, 0.000143, 10.328394], [2.921014, 0.000143, 18.591109], [5.841986, 2.921143, 2.065679], [5.841986, 2.921143, 10.328394], [5.841986, 2.921143, 18.591109], [2.920986, 5.841857, 6.197037], [2.920986, 5.841857, 14.459752], [1.4e-05, 2.920857, 6.197037], [1.4e-05, 2.920857, 14.459752], [1.4e-05, 2.920857, 22.722467], [1.157662, 1.772072, 24.223466], [1.157662, 1.772072, 32.178466], [1.157662, 1.772072, 40.133466], [4.036855, 1.130941, 25.060308], [4.036855, 1.130941, 33.015308], [4.036855, 1.130941, 40.970308], [4.036855, 1.130941, 0.349092], [1.805145, 4.711059, 24.362124], [1.805145, 4.711059, 32.317124], [1.805145, 4.711059, 40.272124], [4.684338, 4.069928, 25.198967], [4.684338, 4.069928, 33.153967], [4.684338, 4.069928, 41.108967], [4.684338, 4.069928, 0.487751], [0.576789, 0.204099, 26.699966], [0.576789, 0.204099, 34.654966], [0.576789, 0.204099, 42.609966], [2.251685, 3.100073, 26.699966], [2.251685, 3.100073, 34.654966], [2.251685, 3.100073, 42.609966], [1.157662, 1.772072, 29.176467], [1.157662, 1.772072, 37.131467], [1.157662, 1.772072, 45.086467], [4.036855, 1.130941, 28.339624], [4.036855, 1.130941, 36.294624], [4.036855, 1.130941, 44.249624], [1.805145, 4.711059, 29.037808], [1.805145, 4.711059, 36.992808], [1.805145, 4.711059, 44.947808], [4.684338, 4.069928, 28.200966], [4.684338, 4.069928, 36.155966], [4.684338, 4.069928, 44.110966], [5.265211, 5.637901, 22.722466], [5.265211, 5.637901, 30.677466], [5.265211, 5.637901, 38.632466], [5.265211, 5.637901, 46.587466], [3.590315, 2.741927, 30.677466], [3.590315, 2.741927, 38.632466], [3.590315, 2.741927, 46.587466], [-0.0, -0.0, 24.711216], [-0.0, -0.0, 32.666216], [-0.0, -0.0, 40.621216], [2.921, 2.921, 24.711216], [2.921, 2.921, 32.666216], [2.921, 2.921, 40.621216], [2.921, 2.921, -0.0], [-0.0, -0.0, 28.688716], [-0.0, -0.0, 36.643716], [-0.0, -0.0, 44.598716], [2.921, 2.921, 28.688716], [2.921, 2.921, 36.643716], [2.921, 2.921, 44.598716], [2.927516, 5.596925, 26.699966], [2.927516, 5.596925, 34.654966], [2.927516, 5.596925, 42.609966], [5.776605, 2.747959, 26.699966], [5.776605, 2.747959, 34.654966], [5.776605, 2.747959, 42.609966], [2.914484, 0.245075, 22.722466], [2.914484, 0.245075, 30.677466], [2.914484, 0.245075, 38.632466], [2.914484, 0.245075, 46.587466], [0.065395, 3.094041, 30.677466], [0.065395, 3.094041, 38.632466], [0.065395, 3.094041, 46.587466]]}, "structure_after_relaxing_A": {"symbols": ["O", "O", "O", "O", "O", "O", "O", "O", "O", "O", "O", "O", "O", "O", "O", "O", "O", "O", "O", "O", "O", "O", "O", "O", "O", "O", "O", "O", "O", "O", "O", "O", "O", "Sn", "Sn", "Sn", "Sn", "Sn", "Sn", "Sn", "Sn", "Sn", "Sn", "Sn", "Ba", "Ba", "Ba", "Ba", "Ba", "Ba", "Ba", "Ba", "Ba", "Ba", "Ba", "O", "O", "O", "O", "O", "O", "O", "O", "O", "O", "O", "O", "O", "O", "O", "O", "O", "O", "O", "O", "O", "O", "O", "O", "O", "O", "O", "O", "O", "O", "O", "O", "O", "O", "O", "O", "O", "O", "O", "Sc", "Sc", "Sc", "Sc", "Sc", "Sc", "Sc", "Sc", "Sc", "Sc", "Sc", "Sc", "Sc", "La", "La", "La", "Bi", "Bi", "Bi", "La", "La", "La", "La", "Bi", "Bi", "Bi"], "cell": [[5.842, 0.0, 0.0], [0.0, 5.842, 0.0], [0.0, 0.0, 48.576216]], "positions": [[1.306547, 1.588221, 48.314093], [1.460458, 1.460565, 8.26254], [1.435893, 1.481033, 16.516564], [4.381458, 1.460435, 8.26289], [4.364395, 1.446865, 16.561829], [1.665338, 4.632185, 48.327052], [1.460542, 4.381565, 8.26254], [1.475366, 4.399479, 16.481098], [4.381542, 4.381435, 8.26289], [4.397032, 4.361841, 16.543319], [0.12179, -0.002378, 2.075287], [0.000294, 3.1e-05, 10.328394], [0.067169, -0.050761, 18.585493], [2.824363, 2.940137, 2.092169], [2.920706, 2.921031, 10.328394], [2.830003, 2.950995, 18.585394], [1.49259, 1.418593, 4.189385], [1.460458, 1.460565, 12.394248], [1.594807, 1.305685, 20.764467], [4.411057, 1.472359, 4.098326], [4.381458, 1.460435, 12.393898], [4.473572, 1.554667, 20.482484], [1.42991, 4.347343, 4.201733], [1.460542, 4.381565, 12.394248], [1.385878, 4.310774, 20.774229], [4.367778, 4.398824, 4.103018], [4.381542, 4.381435, 12.393898], [4.220742, 4.521785, 20.669562], [5.812258, 5.84261, 6.209237], [5.841706, 5.841969, 14.459752], [2.953578, 2.915962, 6.20103], [2.921294, 2.920969, 14.459752], [3.068256, 2.691378, 22.654308], [-0.009566, 0.025851, 0.008964], [0.0, 0.0, 8.262715], [0.00271, -0.002625, 16.519183], [2.921, 2.921, 8.262715], [2.911494, 2.92404, 16.518903], [0.011639, -0.010087, 4.146191], [0.0, 0.0, 12.394073], [-0.011625, 0.004542, 20.645258], [2.915437, 2.915338, 4.134666], [2.921, 2.921, 12.394073], [2.923152, 2.918579, 20.643775], [2.926291, -0.013265, 2.100302], [2.921014, 0.000143, 10.328394], [2.917982, 0.005076, 18.584272], [5.842654, 2.886398, 2.107286], [5.841986, 2.921143, 10.328394], [5.838349, 2.929066, 18.557843], [2.925041, 5.837575, 6.200816], [2.920986, 5.841857, 14.459752], [-0.000995, 2.915483, 6.201709], [1.4e-05, 2.920857, 14.459752], [-0.002282, 2.959144, 22.70146], [1.131097, 1.792188, 24.65406], [1.157662, 1.772072, 32.178466], [1.168629, 1.76315, 40.118498], [4.037085, 1.10719, 24.866336], [4.036855, 1.130941, 33.015308], [4.04701, 1.153723, 40.984519], [4.186317, 1.210258, 0.083386], [1.840243, 4.762029, 24.361699], [1.805145, 4.711059, 32.317124], [1.794511, 4.705601, 40.252569], [4.620332, 4.141139, 24.986305], [4.684338, 4.069928, 33.153967], [4.654568, 4.09898, 41.155225], [4.685646, 4.116897, 0.0744], [0.523185, 0.259729, 26.733961], [0.576789, 0.204099, 34.654966], [0.588568, 0.169081, 42.5777], [2.335446, 3.103751, 26.711092], [2.251685, 3.100073, 34.654966], [2.244163, 3.114196, 42.595778], [1.113066, 1.793328, 29.111792], [1.157662, 1.772072, 37.131467], [1.278204, 1.658095, 45.059867], [3.993982, 1.133148, 28.343984], [4.036855, 1.130941, 36.294624], [4.091791, 1.139031, 44.280781], [1.726876, 4.682485, 29.06825], [1.805145, 4.711059, 36.992808], [1.867087, 4.747791, 44.886232], [4.539781, 4.206371, 28.235379], [4.684338, 4.069928, 36.155966], [4.761201, 4.027844, 44.217954], [5.538844, 5.896786, 22.65596], [5.253066, 5.694261, 30.704024], [5.265211, 5.637901, 38.632466], [5.378368, 5.543976, 46.552505], [3.579698, 2.730164, 30.687075], [3.590315, 2.741927, 38.632466], [3.43531, 2.853713, 46.565215], [0.053215, -0.063277, 24.718099], [0.0, 0.0, 32.666216], [0.004113, 0.015911, 40.607983], [2.940719, 2.906169, 24.720481], [2.921, 2.921, 32.666216], [2.903649, 2.929362, 40.61561], [2.909006, 2.93955, 0.036742], [-0.049172, -0.059306, 28.738076], [0.0, 0.0, 36.643716], [0.070336, 0.057146, 44.537253], [3.002507, 2.953077, 28.710624], [2.921, 2.921, 36.643716], [2.818752, 2.904968, 44.58048], [3.023977, 5.584505, 26.700696], [2.927516, 5.596925, 34.654966], [2.937756, 5.61577, 42.624905], [6.065553, 2.506069, 26.625245], [5.776605, 2.747959, 34.654966], [5.733019, 2.783715, 42.624329], [3.030799, 0.119242, 22.75058], [2.910573, 0.234197, 30.661996], [2.914484, 0.245075, 38.632466], [2.842397, 0.264829, 46.566112], [0.106569, 3.062119, 30.656699], [0.065395, 3.094041, 38.632466], [-0.266431, 3.294764, 46.638705]]}}, "run_times": ["r²SCAN relaxation of a strained layer in the DFT code, 4 runs (20 atoms): 31 to 76 s each on 16 vCPUs (AMD EPYC, Intel Xeon).", "r²SCAN bands and permittivity of a strained layer in the DFT code, 2 runs (20 atoms): 57 to 371 s each on 16 vCPUs (AMD EPYC, Intel Xeon).", "r²SCAN, HSE06, dielectric-dependent hybrid and spin–orbit levels of a strained layer in the DFT code, 2 runs (20 atoms): 113 to 278 s each on 16 vCPUs (AMD EPYC).", "r²SCAN relaxation of the superlattice (120 atoms): 382 s on 16 vCPUs (Intel Xeon)."]}